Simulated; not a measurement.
{"formula": "Li4PdHfO6", "space_group": "C2", "property": "Bader charges", "method": {"name": "r²SCAN, with Bader's analysis of the density", "program": "our DFT code", "known_error": "In our tests on over 100 crystals, our DFT code's and VASP's mean charges of an element differed by 0.01 e in the median, and by about 0.3 e at most, in perchlorates, where our DFT code's match a calculation with all the electrons."}, "notes": ["A Bader charge is not an oxidation state: in a salt it's usually smaller, and in an alloy it also counts how the atoms share the space.", "Our own script averages the atoms' charges, and gives any maximum of the density on a bond between two like atoms of a non-metal or metalloid to those atoms.", "The values leave out spin–orbit coupling.", "The remaining notes are on the crystal's structure and ground state.", "In our tests on compounds of Rh, Ir, Pd, Pt or Au with oxygen or a halogen, the gap in r²SCAN was typically 30 to 50% narrower than HSE06's, which may itself be too wide."], "values": {"mean_charges_e": {"Li": 0.9, "Pd": 1.39, "Hf": 2.64, "O": -1.27}, "mean_basin_volumes_Å3": {"Li": 3.0, "Pd": 10.8, "Hf": 9.7, "O": 13.6}}, "structure": {"cell": {"a": 5.171, "b": 9.021, "c": 5.161, "beta": 108.59}, "sites": [["Li", "2a", 0, 0, 0], ["Li", "2a", 0, 0.305, 0], ["Li", "2a", 0, 0.622, 0], ["Li", "2b", 0, 0.4727, 0.5], ["Pd", "2b", 0, 0.1396, 0.5], ["Hf", "2b", 0, 0.8075, 0.5], ["O", "4c", 0.23, 0.977, 0.7398], ["O", "4c", 0.2455, 0.1448, 0.264], ["O", "4c", 0.2402, 0.2963, 0.7358]], "relaxed_in": "r²SCAN", "starting_structure": "a calculated one from the Open Quantum Materials Database"}, "ground_state": {"method": "r²SCAN", "program": "our DFT code", "energy_above_hull_meV_per_atom": 23, "magnetic_order": "none"}, "run_times": {"this_property": ["Our DFT code, r²SCAN single point with Bader charges (12 atoms, 7×7×7 k-mesh): 41 s on 4 vCPUs (Intel Xeon)."]}}